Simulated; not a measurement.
{"material": "amorphous SiO₂/largely crystalline HfO₂ with an oxide layer of 75% Sc and 25% Ti", "family": "dipole layers between amorphous silica and largely crystalline hafnia", "design": {"dopant": "Ti", "codopant": "Sc", "share": 75}, "added_cations_1e14_per_cm2": {"Sc": 5.44, "Ti": 1.81}, "method": "Learned potentials made this structure. NEP89 quenched the two films, and PET-MAD relaxed them, and then, with every mass set to 25 u, melted the middle of the stack at 5000 K, held it at 3200 K for 4.5 ps, cooled it to 1400 K in 9 ps and then to 100 K, and relaxed it. r²SCAN at 500 eV (PAW, Γ point, dipole correction) then relaxed it for up to 12 steps, towards 0.12 eV/Å. Atoms tagged 0 stayed where the potentials put them, and those tagged 2 moved as one body. The undoped stacks' and crystalline oxides' values were calculated beforehand in the DFT code, with the same PAW files. A threshold shift is the vacuum step of a blank, which is the same stack with a layer of HfO₂, less this stack's.", "check_against_measurements": "This method missed its check: for six elements, differences between mean shifts were 0.32 V off, where 0.25 was allowed and predicting no change gives 0.44. That supports a large change's direction, and not its size. The other quantities are unchecked. Measured with Sc alone, in other stacks: −0.05 V for a whole film of its oxide, with fixed charge taken out (Adachi et al., ECS Transactions 11(4), 157, 2007). Measured with Ti alone, in other stacks: about +0.25 V for 1 nm of its oxide (Maeng et al., Applied Physics Letters 96, 082905, 2010).", "limits": "There is no silicon channel, gate metal or fixed charge, and the layer was put at the interface by hand. The potentials have no explicit long-range electrostatics. PET-MAD's energies favour large dipoles more than r²SCAN's do, so it probably exaggerates differences between layers. The slab's free faces can set its gap. The melt's height is fixed by an assumed volume for each oxide, which the added thickness mostly repeats.", "note": "This is one small glass. Its step scatters from glass to glass by 0.6 to 1.2 V, depending on the layer, so only the mean of many is a prediction. A state's shares are as the DFT code divides it among the atoms, and another division would give other shares.", "zero_of_the_shifts": "The blank only adds HfO₂ to HfO₂, which should shift nothing, yet its vacuum step lies 0.26 ± 0.05 V from that of the stack with no layer, for an unknown cause. So the zero of these shifts is unsure by about that much, and those from the blank were mostly more negative than the measured ones. This layer's mean shift is negative from the blank and positive from the stack with no layer, so the calculation doesn't show which way it moves a threshold.", "threshold_shift_of_all_cells_V": {"mean": -0.134, "standard_error": 0.06, "cells": 128, "mean_from_the_stack_with_no_layer": 0.131}, "r2SCAN": {"vacuum_step_hafnia_less_silica_eV": -2.029, "slab_gap_eV": 3.449, "highest_filled_state_shares": {"Si": 0.02, "O": 0.95, "Hf": 0.02, "Sc": 0.01, "Ti": 0.01}, "lowest_empty_state_shares": {"Si": 0.0, "O": 0.22, "Hf": 0.05, "Sc": 0.03, "Ti": 0.7}, "threshold_shift_V": 0.521, "largest_force_left_eV_per_angstrom": 0.073, "dopants": {"Sc": {"effective_coordination_number": 4.92, "oxygen_bond_angstrom": 2.07, "share_of_its_oxygens_on_Si": 0.58, "share_of_its_oxygens_on_Hf": 0.5}, "Ti": {"effective_coordination_number": 4.3, "oxygen_bond_angstrom": 1.856, "share_of_its_oxygens_on_Si": 0.5, "share_of_its_oxygens_on_Hf": 0.38}}, "Si_O_Si_bridges": 38, "oxygens_on_one_Si": 21, "O_O_bonds": 0}, "structure_from_the_learned_potentials": {"cell_angstrom": [10.5, 10.5, 29.0], "elements": "Si O O O O O O Si O Si O O Si O Si Si O O O O O O O Si O Si Si Si O Si O O Si O Si O O O Si Si O O O O O O Si Si O O O O O O Si Si O O O O O Si Si O O O O Si O Si O Si O Hf Hf O Hf Hf Hf O O Hf Hf O O Hf Hf O Hf O O O O O O O Hf O Hf Hf O O O Hf O O O O O O Hf O O Hf O O O Hf O O O Hf O O O Hf O Hf O O O O O O O Hf Hf O Hf Hf O O O O O O O O Sc Ti Sc Sc O O Sc Sc O Ti O Sc O O O O O", "tags": "000101010101000101100110101010011100000101101001111000110010110010111110122221212221221211212122211112212211221111111222222112211121212112212111111111111111111111111", "positions_angstrom": [[4.192, 7.309, 6.372], [10.113, 2.678, 7.048], [5.676, 0.878, 5.25], [0.795, 3.62, 13.061], [7.445, 2.252, 6.756], [3.074, 5.556, 14.436], [2.158, 2.069, 6.527], [4.884, 9.738, 11.517], [2.629, 6.923, 6.145], [0.634, 2.379, 12.063], [1.363, 6.406, 8.473], [2.557, 5.168, 10.726], [7.486, 5.762, 8.707], [6.693, 7.176, 8.594], [5.198, 10.013, 6.069], [8.424, 1.748, 10.537], [8.448, 8.192, 6.506], [7.862, 5.475, 10.248], [5.881, 9.417, 12.804], [10.499, 6.681, 6.105], [5.989, 3.708, 5.382], [3.967, 3.308, 9.592], [1.91, 7.679, 10.768], [3.377, 1.341, 7.322], [9.117, 10.252, 14.492], [1.363, 6.176, 6.845], [5.591, 0.778, 16.482], [5.959, 2.256, 6.133], [4.427, 4.985, 16.638], [1.162, 3.162, 7.208], [6.44, 9.789, 7.091], [8.667, 7.954, 11.018], [1.453, 6.293, 10.134], [8.217, 0.2, 11.213], [8.837, 1.728, 7.353], [5.156, 6.067, 6.013], [8.263, 9.516, 8.909], [6.666, 4.734, 7.753], [5.213, 7.354, 9.21], [8.919, 6.326, 11.182], [4.788, 8.552, 5.466], [3.461, 9.543, 12.293], [4.907, 5.914, 9.978], [4.737, 2.256, 7.233], [7.043, 2.574, 10.648], [1.644, 3.34, 8.764], [6.424, 5.077, 6.159], [5.798, 2.294, 11.671], [6.09, 0.208, 15.063], [5.792, 5.777, 14.408], [9.703, 2.431, 11.267], [8.926, 6.031, 8.023], [8.643, 1.626, 8.961], [3.774, 10.405, 6.739], [4.106, 4.605, 10.568], [4.401, 5.908, 15.301], [4.245, 7.67, 7.97], [7.83, 5.786, 5.658], [5.13, 8.646, 10.279], [1.404, 4.589, 6.522], [0.027, 9.772, 10.427], [8.98, 9.424, 10.354], [8.938, 6.659, 6.513], [8.978, 0.225, 6.741], [0.714, 0.953, 12.858], [2.813, 1.052, 8.82], [10.456, 5.933, 10.765], [2.603, 2.433, 9.66], [1.93, 2.199, 11.082], [9.688, 5.479, 16.425], [5.047, 0.867, 11.142], [8.029, 9.513, 7.298], [0.488, 8.741, 13.447], [9.554, 1.496, 23.323], [4.307, 9.33, 22.222], [0.808, 7.89, 23.746], [6.055, 1.494, 23.324], [9.436, 0.234, 19.662], [9.554, 6.746, 23.322], [4.217, 4.351, 19.956], [2.556, 8.213, 21.93], [7.804, 9.332, 22.225], [2.556, 6.742, 23.319], [2.331, 4.453, 18.066], [0.802, 5.45, 23.689], [0.806, 4.079, 22.22], [7.873, 2.899, 18.539], [7.8, 5.452, 23.695], [2.801, 0.431, 19.681], [9.827, 1.857, 18.51], [7.806, 2.644, 23.749], [7.888, 6.745, 19.884], [6.056, 2.965, 21.934], [0.689, 6.978, 19.679], [7.807, 7.894, 23.75], [4.305, 7.891, 23.748], [7.804, 4.082, 22.223], [9.393, 4.316, 17.91], [7.8, 8.075, 18.444], [6.053, 0.253, 19.59], [7.82, 9.471, 20.13], [2.556, 2.962, 21.928], [4.303, 2.641, 23.748], [2.535, 5.86, 19.51], [7.801, 0.203, 23.698], [9.544, 0.243, 21.738], [2.497, 7.249, 17.927], [6.156, 3.914, 18.299], [0.808, 2.641, 23.747], [2.551, 0.238, 21.737], [9.656, 5.595, 19.632], [9.585, 6.729, 17.586], [0.709, 4.322, 20.039], [0.757, 3.107, 17.69], [0.968, 1.676, 16.109], [8.296, 5.068, 15.676], [6.722, 1.227, 17.574], [0.806, 9.329, 22.221], [9.554, 8.217, 21.934], [6.051, 0.242, 21.738], [0.802, 0.2, 23.69], [4.305, 4.08, 22.221], [2.552, 5.488, 21.736], [6.174, 9.204, 18.296], [4.278, 9.644, 20.106], [6.056, 6.743, 23.322], [6.05, 5.491, 21.736], [6.041, 5.604, 19.533], [2.352, 1.988, 18.341], [8.002, 7.753, 14.823], [4.306, 0.2, 23.693], [2.28, 9.893, 18.029], [6.056, 8.216, 21.934], [2.617, 10.328, 14.841], [9.543, 5.492, 21.737], [4.146, 3.44, 18.024], [0.87, 8.43, 18.113], [9.555, 2.967, 21.934], [2.556, 1.493, 23.321], [0.58, 0.254, 14.683], [4.305, 5.449, 23.692], [4.549, 1.575, 19.316], [0.817, 9.884, 20.033], [7.71, 1.497, 19.925], [4.391, 6.812, 19.546], [9.437, 9.33, 18.226], [0.46, 4.404, 16.11], [0.399, 8.998, 16.096], [2.802, 0.74, 16.612], [7.572, 6.079, 14.314], [7.358, 0.177, 13.474], [1.234, 5.053, 14.296], [10.361, 6.458, 15.108], [6.34, 6.754, 17.844], [1.463, 9.29, 11.717], [4.394, 9.363, 14.486], [4.505, 10.04, 16.729], [9.853, 8.255, 14.767], [4.386, 7.573, 15.622], [4.56, 7.94, 17.737], [6.534, 1.906, 13.05], [4.479, 2.021, 16.473], [4.923, 3.736, 11.752], [8.518, 5.932, 12.71], [7.938, 4.229, 20.085]]}, "structure_after_r2SCAN": {"cell_angstrom": [10.5, 10.5, 29.0], "elements": "Si O O O O O O Si O Si O O Si O Si Si O O O O O O O Si O Si Si Si O Si O O Si O Si O O O Si Si O O O O O O Si Si O O O O O O Si Si O O O O O Si Si O O O O Si O Si O Si O Hf Hf O Hf Hf Hf O O Hf Hf O O Hf Hf O Hf O O O O O O O Hf O Hf Hf O O O Hf O O O O O O Hf O O Hf O O O Hf O O O Hf O O O Hf O Hf O O O O O O O Hf Hf O Hf Hf O O O O O O O O Sc Ti Sc Sc O O Sc Sc O Ti O Sc O O O O O", "tags": "000101010101000101100110101010011100000101101001111000110010110010111110122221212221221211212122211112212211221111111222222112211121212112212111111111111111111111111", "positions_angstrom": [[4.192, 7.309, 6.372], [10.113, 2.678, 7.048], [5.676, 0.878, 5.25], [0.788, 3.522, 13.029], [7.445, 2.252, 6.756], [3.022, 5.603, 14.193], [2.158, 2.069, 6.527], [4.899, 9.762, 11.424], [2.629, 6.923, 6.145], [0.632, 2.315, 12.001], [1.363, 6.406, 8.473], [2.557, 5.171, 10.731], [7.486, 5.762, 8.707], [6.693, 7.176, 8.594], [5.198, 10.013, 6.069], [8.42, 1.767, 10.52], [8.448, 8.192, 6.506], [7.883, 5.483, 10.243], [5.906, 9.376, 12.669], [10.499, 6.681, 6.105], [5.989, 3.708, 5.382], [3.972, 3.328, 9.578], [1.968, 7.697, 10.707], [3.377, 1.341, 7.322], [9.065, 10.158, 14.366], [1.363, 6.176, 6.845], [5.543, 0.771, 16.248], [5.959, 2.256, 6.133], [4.385, 5.001, 16.388], [1.162, 3.162, 7.208], [6.44, 9.789, 7.091], [8.696, 7.977, 10.988], [1.479, 6.305, 10.118], [8.24, 0.214, 11.196], [8.837, 1.728, 7.353], [5.156, 6.067, 6.013], [8.263, 9.516, 8.909], [6.666, 4.734, 7.753], [5.213, 7.354, 9.21], [8.947, 6.357, 11.138], [4.788, 8.552, 5.466], [3.487, 9.569, 12.221], [4.909, 5.927, 9.993], [4.737, 2.256, 7.233], [7.048, 2.602, 10.628], [1.644, 3.34, 8.764], [6.424, 5.077, 6.159], [5.803, 2.318, 11.646], [6.04, 0.128, 14.872], [5.73, 5.759, 14.153], [9.71, 2.45, 11.215], [8.926, 6.031, 8.023], [8.643, 1.626, 8.961], [3.774, 10.405, 6.739], [4.107, 4.616, 10.569], [4.356, 5.919, 15.053], [4.245, 7.67, 7.97], [7.83, 5.786, 5.658], [5.126, 8.678, 10.207], [1.404, 4.589, 6.522], [0.045, 9.8, 10.339], [9.005, 9.443, 10.324], [8.938, 6.659, 6.513], [8.978, 0.225, 6.741], [0.665, 0.859, 12.729], [2.813, 1.052, 8.82], [10.49, 5.958, 10.773], [2.619, 2.441, 9.645], [1.961, 2.176, 11.069], [9.641, 5.42, 16.187], [5.066, 0.893, 11.096], [8.029, 9.513, 7.298], [0.401, 8.66, 13.229], [9.526, 1.46, 23.016], [4.278, 9.293, 21.916], [0.78, 7.854, 23.44], [6.027, 1.458, 23.017], [9.407, 0.196, 19.363], [9.526, 6.709, 23.015], [4.206, 4.332, 19.672], [2.528, 8.177, 21.623], [7.776, 9.296, 21.919], [2.528, 6.706, 23.012], [2.313, 4.476, 17.808], [0.774, 5.414, 23.382], [0.777, 4.043, 21.914], [7.842, 2.856, 18.266], [7.772, 5.416, 23.389], [2.785, 0.414, 19.385], [9.796, 1.836, 18.26], [7.778, 2.608, 23.443], [7.878, 6.725, 19.577], [6.028, 2.929, 21.627], [0.686, 6.921, 19.405], [7.779, 7.858, 23.443], [4.277, 7.855, 23.441], [7.776, 4.046, 21.917], [9.348, 4.284, 17.648], [7.794, 8.037, 18.108], [6.035, 0.213, 19.286], [7.797, 9.429, 19.824], [2.528, 2.926, 21.622], [4.275, 2.605, 23.441], [2.552, 5.869, 19.232], [7.772, 0.167, 23.391], [9.515, 0.207, 21.432], [2.522, 7.292, 17.696], [6.135, 3.885, 18.01], [0.78, 2.605, 23.44], [2.523, 0.202, 21.43], [9.634, 5.57, 19.344], [9.573, 6.676, 17.344], [0.642, 4.222, 19.726], [0.728, 3.12, 17.492], [0.895, 1.65, 15.915], [8.228, 4.979, 15.488], [6.696, 1.215, 17.313], [0.778, 9.293, 21.915], [9.526, 8.181, 21.628], [6.023, 0.206, 21.431], [0.774, 0.164, 23.384], [4.277, 4.044, 21.914], [2.524, 5.452, 21.43], [6.186, 9.18, 17.975], [4.246, 9.605, 19.785], [6.028, 6.706, 23.016], [6.021, 5.455, 21.429], [6.056, 5.572, 19.228], [2.354, 2.013, 18.086], [7.914, 7.711, 14.817], [4.278, 0.164, 23.387], [2.175, 9.938, 17.737], [6.028, 8.18, 21.628], [2.54, 10.278, 14.656], [9.515, 5.456, 21.43], [4.126, 3.445, 17.745], [0.857, 8.413, 17.858], [9.527, 2.931, 21.628], [2.528, 1.457, 23.014], [0.526, 0.198, 14.572], [4.277, 5.413, 23.386], [4.537, 1.539, 19.032], [0.783, 9.815, 19.756], [7.678, 1.458, 19.652], [4.411, 6.786, 19.271], [9.418, 9.312, 17.922], [0.446, 4.39, 15.896], [0.389, 8.907, 15.854], [2.774, 0.787, 16.356], [7.51, 6.066, 14.196], [7.348, 0.15, 13.335], [1.186, 5.085, 14.071], [10.271, 6.404, 14.89], [6.328, 6.715, 17.546], [1.474, 9.319, 11.616], [4.356, 9.346, 14.279], [4.435, 10.071, 16.552], [9.766, 8.211, 14.553], [4.368, 7.571, 15.394], [4.568, 7.929, 17.488], [6.555, 1.92, 13.011], [4.465, 2.035, 16.189], [4.916, 3.742, 11.745], [8.559, 5.985, 12.667], [7.896, 4.2, 19.796]]}, "run_times": ["melt and quench of 2 cells with the learned potential PET-MAD, 64 runs (165 atoms): 2,443 to 5,454 s each on 4 vCPUs (AMD EPYC, Intel Xeon).", "r²SCAN relaxation, 128 runs (165 atoms): 82 to 1,142 s each on 16 vCPUs (AMD EPYC, Intel Xeon).", "HSE06 single point, 4 runs (165 atoms): 401 to 666 s each on 16 vCPUs (AMD EPYC)."]}